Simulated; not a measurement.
{"formula": "CuMgFeF6", "space_group": "P4_2nm", "property": "relaxed structure and formation energy", "method": {"name": "r²SCAN+U (U = 2.5 eV on Fe)", "program": "dft", "known_error": "On oxides and halides with a U in our tests, it missed measured formation enthalpies by 0.03 eV per atom and volumes by 1% on average. Its competing phases and elements may have used any of our builds. Put on one zero, their energies agreed within 0.13 meV per atom in nine of ten, but about one magnetic run in fifty ended in another state."}, "notes": ["A learned potential took the relaxation's first steps, and DFT finished it. No distortion of lower symmetry was looked for, except any that an order of spins or orbitals brings, so the crystal may be unstable against one.", "The hull is built from a list of measured and predicted phases of these elements, in the same method. Most of those were relaxed by a learned potential and then loosely by DFT, which in a few left the potential's cell as it was.", "The energies of the metals with a U, and of O₂, F₂ and Cl₂, each have a shift that is fitted to measured formation enthalpies.", "In our tests on fluorides of Cr and Co, the method favoured the metal's higher valence by about 0.2 eV per metal atom, which bears on the energy above the hull.", "A label such as F1 counts that element's sites, in the structure's order.", "The formation energy is relative to fcc Cu, hcp Mg, Fe's fitted energy and F₂'s fitted energy.", "Our list of phases has no other structure of this formula, so none was compared.", "Its gap is called direct or indirect in the zone of the magnetic cell, which is twice as large as the crystal's primitive cell and folds its bands.", "r²SCAN+U can choose the wrong magnetic order, or give one to a crystal that really has none."], "caution": "Some of these results are doubtful; see the notes after them.", "structure": {"cell": {"a": 4.622, "c": 9.605}, "sites": [["Cu", "2a", 0, 0, 0], ["Mg", "2a", 0, 0, 0.3345], ["Fe", "2a", 0, 0, 0.6681], ["F", "4c", 0.202, 0.202, 0.4963], ["F", "4c", 0.1976, 0.1976, 0.1752], ["F", "4c", 0.2028, 0.2028, 0.8326]], "relaxed_in": "r²SCAN+U (U = 2.5 eV on Fe)", "before_relaxation": {"source": "a calculated one from the Alexandria database", "space_group": "P4_2nm", "cell": {"a": 4.716, "c": 9.644}, "sites": [["Cu", "2a", 0, 0, 0], ["Mg", "2a", 0, 0, 0.3338], ["Fe", "2a", 0, 0, 0.6676], ["F", "4c", 0.1962, 0.1962, 0.4975], ["F", "4c", 0.1991, 0.1991, 0.1754], ["F", "4c", 0.2022, 0.2022, 0.8294]]}}, "values": {"formation_energy_eV_per_atom": -2.731, "energy_above_hull_meV_per_atom": 32, "band_gap_eV": 0.3, "gap_is_direct": false, "least_direct_gap_eV": 0.36, "density_g_per_cm3": 4.17, "volume_Å3_per_atom": 11.4, "magnetic_order": "antiferromagnetic", "kind_of_order_is_decided_in_this_method": true, "net_moment_μB_per_formula_unit": 0.0, "dimensions_of_bonding": 3, "is_polar": true, "nearest_neighbours_Å": {"Mg–F": 1.94, "Cu–F": 1.95, "Fe–F": 1.98}, "neighbours": {"Cu": "6 F (2 at 1.95, 2 at 2.08 and 2 at 2.12 Å) [CuF₆ octahedron, angles 75 to 103°]", "Mg": "6 F (2 at 1.94, 2 at 2.00 and 2 at 2.04 Å) [MgF₆ octahedron, angles 80 to 99°]", "Fe": "6 F (2 at 1.98, 2 at 2.06 and 2 at 2.11 Å) [FeF₆ octahedron, angles 77 to 101°]", "F1": "1 Cu at 1.95 Å, 1 Mg at 2.04 Å and 1 Fe at 2.11 Å", "F2": "1 Fe at 1.98 Å, 1 Mg at 2.00 Å and 1 Cu at 2.12 Å", "F3": "1 Mg at 1.94 Å, 1 Fe at 2.06 Å and 1 Cu at 2.08 Å"}, "shortest_distances_of_other_pairs_Å": {"Cu–Fe": 3.19, "Mg–Fe": 3.2, "Cu–Mg": 3.21}, "lowest_mixture_of_other_formulas": [{"formula": "FeF3", "space_group": "R-3c", "share_of_atoms": 0.444, "formation_energy_eV_per_atom": -2.638, "structure_is_from": "the Materials Project"}, {"formula": "MgF2", "space_group": "P4_2/mnm", "share_of_atoms": 0.333, "formation_energy_eV_per_atom": -3.849, "structure_is_from": "the Materials Project"}, {"formula": "CuF2", "space_group": "P2_1/c", "share_of_atoms": 0.167, "formation_energy_eV_per_atom": -1.847, "structure_is_from": "the Materials Project"}, {"formula": "Cu", "share_of_atoms": 0.056}], "energy_above_that_mixture_meV_per_atom": 32}, "notes_on_the_results": {"notes": ["Through its 6 F, Cu shares edges with 1 Mg and 1 Fe, and corners with 4 Mg and 4 Fe. Through its 6 F, Mg shares edges with 1 Cu and 1 Fe, and corners with 4 Cu and 4 Fe. Through its 6 F, Fe shares edges with 1 Cu and 1 Mg, and corners with 4 Cu and 4 Mg.", "Occupations of the d shells' natural orbitals, out of 1 for each spin, with U = 2.5 eV on Fe: Fe, majority 1.00 × 4, 0.99 and minority 0.85, 0.11, 0.07, 0.04, 0.03.", "The electrons with a U may settle in several states, and this is the lowest that a search found in this cell.", "The crystal has moments on Cu, which has no U, and in our tests on such compounds so narrow a gap in r²SCAN+U was typically a seventh of HSE06's."]}, "run_times": {"relaxation_and_ground_state": ["The learned potential PET-OMat, first guess at the structure, which DFT may not use (18 atoms): 10 s on 4 vCPUs (AMD EPYC).", "r²SCAN+U single point, 15 runs: from 14 s (18 atoms, 100 k-points, light settings) to 53 s (18 atoms, 200 k-points, spin-polarised) on 4 vCPUs (AMD EPYC), summing to 7.0 min.", "r²SCAN+U single point, 13 runs (spin-polarised): from 11 s (36 atoms, 75 k-points, light settings) to 37 s (36 atoms, 100 k-points) on 16 vCPUs (AMD EPYC), summing to 4.9 min.", "r²SCAN+U search for the lowest filling of the orbitals, 2 runs (spin-polarised, light settings): 36 s (36 atoms, 9 k-points) and 1.7 min (18 atoms, 16 k-points) on 4 vCPUs (AMD EPYC).", "r²SCAN+U relaxation, 2 runs (spin-polarised, 6 steps): 22 s (18 atoms, 100 k-points) and 56 s (36 atoms, 75 k-points) on 16 vCPUs (AMD EPYC).", "r²SCAN+U single point with band energies, 2 runs (36 atoms, 100 k-points, spin-polarised): 41 s (bands at 24 k-points) and 52 s (bands at 35 k-points) on 16 vCPUs (AMD EPYC).", "Together these used 2.7 vCPU-hours."]}}